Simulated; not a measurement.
{"formula": "Y2CoRhO6", "space_group": "P2_1/c", "property": "infrared spectrum", "method": {"name": "r²SCAN+U (U = 2.3 eV on Co), from the harmonic vibrations at Γ and the Born charges", "program": "dft", "known_error": "In our tests of r²SCAN on 200 measured infrared and Raman lines of 41 crystals, half of the frequencies were within 1.6% and nine in ten within 7%, soft ones worst, but no intensity was compared with a measurement."}, "notes": ["By symmetry, the optical modes are 12Ag + 12Bg, seen in Raman spectra alone; and 17Au + 16Bu, seen in infrared spectra alone.", "Only a few kinds of bond are examined in naming a mode's motion, so it may also stretch others.", "The lines are at their harmonic, transverse frequencies. Stability away from Γ wasn't calculated. Intensities are areas, averaged over directions and for a mole of the formula as it's written. A relative one has the largest as 100, and is null where symmetry forbids the line. Brackets give the direction of the field that is absorbed. Only the main shares of the kinetic energy are given.", "The remaining notes are on the crystal's structure and ground state.", "In a compound of low-spin Fe, Co or Ni without moments, the gap in r²SCAN+U can be too wide as well as too narrow."], "values": {"infrared_active_lines": 33, "strongest_line_cm-1": 581, "its_intensity_km_per_mol": 1129, "total_intensity_km_per_mol": 7163, "highest_polar_longitudinal_frequency_cm-1": 666, "lines": [{"frequency_cm-1": 101, "symmetry": "Au (∥ b)", "relative_intensity": 0, "raman_active": false, "kinetic_energy": "Y 61%, O 20%"}, {"frequency_cm-1": 137, "symmetry": "Bg", "relative_intensity": null, "raman_active": true, "kinetic_energy": "Y 92%"}, {"frequency_cm-1": 141, "symmetry": "Ag", "relative_intensity": null, "raman_active": true, "kinetic_energy": "Y 90%"}, {"frequency_cm-1": 151, "symmetry": "Au (∥ b)", "relative_intensity": 2, "raman_active": false, "kinetic_energy": "Y 66%, Rh 16%"}, {"frequency_cm-1": 164, "symmetry": "Bu (⊥ b)", "relative_intensity": 2, "raman_active": false, "kinetic_energy": "Rh 50%, Y 35%, O 15%"}, {"frequency_cm-1": 173, "symmetry": "Au (∥ b)", "relative_intensity": 0, "raman_active": false, "kinetic_energy": "Rh 40%, Y 32%"}, {"frequency_cm-1": 175, "symmetry": "Bg", "relative_intensity": null, "raman_active": true, "kinetic_energy": "Y 58%, O 42%"}, {"frequency_cm-1": 175, "symmetry": "Ag", "relative_intensity": null, "raman_active": true, "kinetic_energy": "Y 94%"}, {"frequency_cm-1": 180, "symmetry": "Bu (⊥ b)", "relative_intensity": 7, "raman_active": false, "kinetic_energy": "Y 32%, Co 30%, O 27%"}, {"frequency_cm-1": 189, "symmetry": "Ag", "relative_intensity": null, "raman_active": true, "kinetic_energy": "Y 87%"}, {"frequency_cm-1": 191, "symmetry": "Bu (⊥ b)", "relative_intensity": 35, "raman_active": false, "kinetic_energy": "Y 56%, Rh 27%"}, {"frequency_cm-1": 193, "symmetry": "Bu (⊥ b)", "relative_intensity": 34, "raman_active": false, "kinetic_energy": "Y 52%, Rh 28%"}, {"frequency_cm-1": 194, "symmetry": "Au (∥ b)", "relative_intensity": 2, "raman_active": false, "kinetic_energy": "Rh 71%"}, {"frequency_cm-1": 218, "symmetry": "Au (∥ b)", "relative_intensity": 17, "raman_active": false, "kinetic_energy": "Y 48%, Rh 30%"}, {"frequency_cm-1": 228, "symmetry": "Bg", "relative_intensity": null, "raman_active": true, "kinetic_energy": "Y 95%"}, {"frequency_cm-1": 260, "symmetry": "Au (∥ b)", "relative_intensity": 0, "raman_active": false, "kinetic_energy": "O 78%"}, {"frequency_cm-1": 273, "symmetry": "Au (∥ b)", "relative_intensity": 0, "raman_active": false, "kinetic_energy": "Co 60%, O 26%"}, {"frequency_cm-1": 282, "symmetry": "Bg", "relative_intensity": null, "raman_active": true, "kinetic_energy": "O 69%, Y 31%"}, {"frequency_cm-1": 284, "symmetry": "Bu (⊥ b)", "relative_intensity": 14, "raman_active": false, "kinetic_energy": "O 51%, Rh 35%"}, {"frequency_cm-1": 286, "symmetry": "Bu (⊥ b)", "relative_intensity": 17, "raman_active": false, "kinetic_energy": "O 58%, Rh 25%, Co 16%"}, {"frequency_cm-1": 286, "symmetry": "Ag", "relative_intensity": null, "raman_active": true, "kinetic_energy": "O 89%"}, {"frequency_cm-1": 298, "symmetry": "Ag", "relative_intensity": null, "raman_active": true, "kinetic_energy": "O 95%"}, {"frequency_cm-1": 301, "symmetry": "Bu (⊥ b)", "relative_intensity": 9, "raman_active": false, "kinetic_energy": "Co 46%, Rh 21%, Y 17%"}, {"frequency_cm-1": 311, "symmetry": "Au (∥ b)", "relative_intensity": 0, "raman_active": false, "kinetic_energy": "Co 36%, O 28%, Rh 20%"}, {"frequency_cm-1": 318, "symmetry": "Au (∥ b)", "relative_intensity": 4, "raman_active": false, "kinetic_energy": "Co 50%, Rh 23%"}, {"frequency_cm-1": 325, "symmetry": "Bu (⊥ b)", "relative_intensity": 8, "raman_active": false, "kinetic_energy": "Co 48%, O 40%"}, {"frequency_cm-1": 331, "symmetry": "Bg", "relative_intensity": null, "raman_active": true, "kinetic_energy": "O 96%"}, {"frequency_cm-1": 356, "symmetry": "Au (∥ b)", "relative_intensity": 11, "raman_active": false, "kinetic_energy": "O 76%, Co 22%"}, {"frequency_cm-1": 358, "symmetry": "Bu (⊥ b)", "relative_intensity": 4, "raman_active": false, "kinetic_energy": "Co 55%, O 19%, Y 17%"}, {"frequency_cm-1": 359, "symmetry": "Ag", "relative_intensity": null, "raman_active": true, "kinetic_energy": "O 96%"}, {"frequency_cm-1": 408, "symmetry": "Bg", "relative_intensity": null, "raman_active": true, "kinetic_energy": "O 96%"}, {"frequency_cm-1": 433, "symmetry": "Au (∥ b)", "relative_intensity": 53, "raman_active": false, "kinetic_energy": "O 79%, Co 15%"}, {"frequency_cm-1": 440, "symmetry": "Bg", "relative_intensity": null, "raman_active": true, "kinetic_energy": "O 90%"}, {"frequency_cm-1": 449, "symmetry": "Ag", "relative_intensity": null, "raman_active": true, "kinetic_energy": "O 95%"}, {"frequency_cm-1": 459, "symmetry": "Bu (⊥ b)", "relative_intensity": 2, "raman_active": false, "kinetic_energy": "O 83%"}, {"frequency_cm-1": 493, "symmetry": "Ag", "relative_intensity": null, "raman_active": true, "kinetic_energy": "O 99%"}, {"frequency_cm-1": 502, "symmetry": "Ag", "relative_intensity": null, "raman_active": true, "kinetic_energy": "O 98%"}, {"frequency_cm-1": 503, "symmetry": "Au (∥ b)", "relative_intensity": 20, "raman_active": false, "kinetic_energy": "O 88%"}, {"frequency_cm-1": 506, "symmetry": "Bg", "relative_intensity": null, "raman_active": true, "kinetic_energy": "O 96%"}, {"frequency_cm-1": 510, "symmetry": "Bu (⊥ b)", "relative_intensity": 7, "raman_active": false, "kinetic_energy": "O 92%", "motion": "stretches Rh–O"}, {"frequency_cm-1": 512, "symmetry": "Au (∥ b)", "relative_intensity": 47, "raman_active": false, "kinetic_energy": "O 82%, Co 16%", "motion": "stretches Co–O"}, {"frequency_cm-1": 533, "symmetry": "Bu (⊥ b)", "relative_intensity": 66, "raman_active": false, "kinetic_energy": "O 84%", "motion": "stretches Co–O and Rh–O"}, {"frequency_cm-1": 536, "symmetry": "Au (∥ b)", "relative_intensity": 16, "raman_active": false, "kinetic_energy": "O 90%", "motion": "stretches Rh–O and Co–O"}, {"frequency_cm-1": 543, "symmetry": "Bu (⊥ b)", "relative_intensity": 23, "raman_active": false, "kinetic_energy": "O 83%"}, {"frequency_cm-1": 544, "symmetry": "Bg", "relative_intensity": null, "raman_active": true, "kinetic_energy": "O 100%"}, {"frequency_cm-1": 551, "symmetry": "Bu (⊥ b)", "relative_intensity": 15, "raman_active": false, "kinetic_energy": "O 87%"}, {"frequency_cm-1": 559, "symmetry": "Au (∥ b)", "relative_intensity": 3, "raman_active": false, "kinetic_energy": "O 87%"}, {"frequency_cm-1": 574, "symmetry": "Bu (⊥ b)", "relative_intensity": 55, "raman_active": false, "kinetic_energy": "O 94%"}, {"frequency_cm-1": 576, "symmetry": "Au (∥ b)", "relative_intensity": 21, "raman_active": false, "kinetic_energy": "O 80%, Co 16%", "motion": "stretches Co–O and Rh–O"}, {"frequency_cm-1": 581, "symmetry": "Bg", "relative_intensity": null, "raman_active": true, "kinetic_energy": "O 100%", "motion": "stretches Rh–O and Co–O"}, {"frequency_cm-1": 581, "symmetry": "Bu (⊥ b)", "relative_intensity": 100, "raman_active": false, "kinetic_energy": "O 85%", "motion": "stretches Co–O and Rh–O"}, {"frequency_cm-1": 585, "symmetry": "Ag", "relative_intensity": null, "raman_active": true, "kinetic_energy": "O 100%", "motion": "stretches Rh–O and Co–O"}, {"frequency_cm-1": 595, "symmetry": "Ag", "relative_intensity": null, "raman_active": true, "kinetic_energy": "O 100%", "motion": "stretches Rh–O and Co–O"}, {"frequency_cm-1": 597, "symmetry": "Au (∥ b)", "relative_intensity": 38, "raman_active": false, "kinetic_energy": "O 87%"}, {"frequency_cm-1": 616, "symmetry": "Bg", "relative_intensity": null, "raman_active": true, "kinetic_energy": "O 100%", "motion": "stretches Rh–O and Co–O"}, {"frequency_cm-1": 642, "symmetry": "Ag", "relative_intensity": null, "raman_active": true, "kinetic_energy": "O 100%", "motion": "stretches Rh–O and Co–O"}, {"frequency_cm-1": 647, "symmetry": "Bg", "relative_intensity": null, "raman_active": true, "kinetic_energy": "O 99%", "motion": "stretches Rh–O and Co–O"}]}, "structure": {"cell": {"a": 5.185, "b": 5.59, "c": 9.139, "beta": 125.08}, "sites": [["Y", "4e", 0.2259, 0.0775, 0.7497], ["Co", "2a", 0, 0, 0], ["Rh", "2d", 0.5, 0, 0.5], ["O", "4e", 0.12, 0.2036, 0.4421], ["O", "4e", 0.2524, 0.6863, 0.4459], ["O", "4e", 0.3574, 0.0393, 0.2422]], "relaxed_in": "r²SCAN+U (U = 2.3 eV on Co)", "starting_structure": "a calculated one from the Alexandria database"}, "ground_state": {"method": "r²SCAN+U", "program": "dft", "energy_above_hull_meV_per_atom": 24, "magnetic_order": "none"}, "notes_on_the_results": {"notes": ["The Born charges, as means over directions and each element's atoms, are 3.98 for Y, 2.80 for Co, 1.88 for Rh and −2.11 for O. A line's dipole needn't follow from the mean Born charges, since their principal values run from 1.48 to 2.42 for Rh and from −3.26 to −1.10 for O."]}, "run_times": {"this_property": ["r²SCAN+U DFPT Γ-point phonons, permittivity and Born charges with their ground state (20 atoms, 96 k-points, further k-points of its own for the field's response): 2.5 min on 16 vCPUs (Intel Xeon)."]}}